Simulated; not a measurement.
{"material": "amorphous Ga₀.₈B₀.₂O₁.₀₉N₀.₂₇ on 4H-SiC", "family": "amorphous insulators on GaN and silicon carbide", "design": {"channel": "4H-SiC", "host": "Ga", "guest": "B", "share": 0.2, "nitrogen": 0.2}, "what": "one periodic stack of amorphous Ga₀.₈B₀.₂O₁.₀₉N₀.₂₇ and 4H-SiC(0001), with two interfaces", "formula": "Ga40B10C120H24N16O63Si120", "method": "Quenched from the melt with the learned potential PET-MAD, and partly relaxed in r²SCAN with the channel's inner planes held. The barriers use this stack's line-up, HSE06 edges for the channel, and dielectric-dependent PBE0 edges for the vibrating glass. The channel is two mirrored halves, whose backs are capped with hydrogen and face each other across a gap.", "check_against_measurements": {"summary": "Barriers for holes were compared with 18 photoemission values from three groups, mostly of simple oxides on GaN. A change of insulator within one group's values was 0.63 eV off, against 1.03 eV for predicting no change, but among the metal oxides alone it was hardly better than predicting no change. Barriers for electrons failed the same check (1.6 eV off, no better than no change), and oxynitrides, the interface's own dipole and the other properties are unchecked.", "properties": {"barrier for holes": {"bar": "missed, with an error in a change of 0.63 eV, where 0.5 was allowed and predicting no change gives 1.03", "least_change_taken_as_resolved": "0.65 eV"}}, "failed": {"barrier for electrons": "an error in a change of 1.63 eV, against a bar of 0.50 and 1.60 for predicting no change"}}, "known_limit": "Against 12 measured cases on GaN and SiC, ten of this method's conduction edges were within about 0.8 eV, as often high as low. MgO's was about 3 eV too low, and that of an oxide of Al and Ti 1.5 eV too high. So a change in the barrier for electrons between insulators was no better than predicting none.", "caveats": ["By our own rule, a cell is partly crystallised if its cations' strongest Bragg peak is over half a perfect crystal's. Glassy ones have 0.15 to 0.4 of it, and some lie between.", "The hybrid's gaps of these glasses can miss those of real films by about 2 eV either way. Silica's is 9.9 eV against a measured 8.9 (Afanas'ev and Stesmans, 2000), and MgO's barriers on GaN are 2.3 eV for holes and 0.1 for electrons, against a measured 1.2 and 2.8 (Supardan and colleagues, 2019)."], "quench_ps": 13.8, "partly_crystallised": false, "strongest_bragg_peak_of_the_cations": 0.175, "barriers_ev": {"electrons": 0.194, "holes": 0.989}, "r2scan_gap_at_one_k_point_ev": 0.025, "largest_force_left_ev_angstrom": 0.113, "structure_from_learned_potential": {"lattice_angstrom": [[9.228, 5.328, 0.0], [-9.228, 5.328, 0.0], [0.0, 0.0, 46.019]], "sites_fractional": [["Si", 0.9985, 0.5068, 0.5954], ["Si", 0.1663, 0.8381, 0.5933], ["Si", 0.004, 0.0054, 0.5961], ["Si", 0.1635, 0.3364, 0.5973], ["Si", 0.3315, 0.6714, 0.5965], ["Si", 0.3358, 0.1697, 0.5954], ["Si", 0.4994, 0.5033, 0.5946], ["Si", 0.6644, 0.8375, 0.5957], ["Si", 0.4918, 0.0019, 0.5944], ["Si", 0.6631, 0.3394, 0.5956], ["Si", 0.8305, 0.6732, 0.5939], ["Si", 0.8281, 0.1695, 0.5977], ["C", 0.1647, 0.6684, 0.5811], ["C", 0.3307, 0.004, 0.5801], ["C", 0.1688, 0.1735, 0.5828], ["C", 0.3303, 0.5018, 0.5829], ["C", 0.498, 0.8376, 0.5822], ["C", 0.4995, 0.3378, 0.5813], ["C", 0.6636, 0.6711, 0.5813], ["C", 0.8335, 0.0055, 0.5835], ["C", 0.6636, 0.1703, 0.583], ["C", 0.8311, 0.5036, 0.5819], ["C", 0.9981, 0.8378, 0.5808], ["C", 0.9964, 0.3357, 0.5835], ["Si", 0.1662, 0.6664, 0.5406], ["Si", 0.3328, 0.0007, 0.54], ["Si", 0.1673, 0.1682, 0.5413], ["Si", 0.3322, 0.4997, 0.5413], ["Si", 0.4993, 0.8338, 0.541], ["Si", 0.5, 0.3339, 0.5405], ["Si", 0.6661, 0.6675, 0.5405], ["Si", 0.8334, 0.0013, 0.5415], ["Si", 0.6665, 0.1674, 0.5412], ["Si", 0.8331, 0.5005, 0.5407], ["Si", 0.9996, 0.8343, 0.5404], ["Si", 0.9993, 0.3335, 0.5414], ["C", 0.1667, 0.5, 0.5272], ["C", 0.3333, 0.8333, 0.5272], ["C", 0.1667, 1.0, 0.5272], ["C", 0.3333, 0.3333, 0.5272], ["C", 0.5, 0.6667, 0.5272], ["C", 0.5, 0.1667, 0.5272], ["C", 0.6667, 0.5, 0.5272], ["C", 0.8333, 0.8333, 0.5272], ["C", 0.6667, 1.0, 0.5272], ["C", 0.8333, 0.3333, 0.5272], ["C", 0.0, 0.6667, 0.5272], ["C", 0.0, 0.1667, 0.5272], ["Si", 0.1667, 0.5, 0.4861], ["Si", 0.3333, 0.8333, 0.4861], ["Si", 0.1667, 1.0, 0.4861], ["Si", 0.3333, 0.3333, 0.4861], ["Si", 0.5, 0.6667, 0.4861], ["Si", 0.5, 0.1667, 0.4861], ["Si", 0.6667, 0.5, 0.4861], ["Si", 0.8333, 0.8333, 0.4861], ["Si", 0.6667, 1.0, 0.4861], ["Si", 0.8333, 0.3333, 0.4861], ["Si", 0.0, 0.6667, 0.4861], ["Si", 0.0, 0.1667, 0.4861], ["C", 0.1667, 0.6667, 0.4724], ["C", 0.3333, 0.0, 0.4724], ["C", 0.1667, 0.1667, 0.4724], ["C", 0.3333, 0.5, 0.4724], ["C", 0.5, 0.8333, 0.4724], ["C", 0.5, 0.3333, 0.4724], ["C", 0.6667, 0.6667, 0.4724], ["C", 0.8333, 0.0, 0.4724], ["C", 0.6667, 0.1667, 0.4724], ["C", 0.8333, 0.5, 0.4724], ["C", 0.0, 0.8333, 0.4724], ["C", 0.0, 0.3333, 0.4724], ["Si", 0.1667, 0.6667, 0.4313], ["Si", 0.3333, 0.0, 0.4313], ["Si", 0.1667, 0.1667, 0.4313], ["Si", 0.3333, 0.5, 0.4313], ["Si", 0.5, 0.8333, 0.4313], ["Si", 0.5, 0.3333, 0.4313], ["Si", 0.6667, 0.6667, 0.4313], ["Si", 0.8333, 0.0, 0.4313], ["Si", 0.6667, 0.1667, 0.4313], ["Si", 0.8333, 0.5, 0.4313], ["Si", 0.0, 0.8333, 0.4313], ["Si", 0.0, 0.3333, 0.4313], ["C", 1.0, 0.5, 0.4178], ["C", 0.1667, 0.8333, 0.4178], ["C", 0.0, 0.0, 0.4178], ["C", 0.1667, 0.3333, 0.4178], ["C", 0.3333, 0.6667, 0.4178], ["C", 0.3333, 0.1667, 0.4178], ["C", 0.5, 0.5, 0.4178], ["C", 0.6667, 0.8333, 0.4178], ["C", 0.5, 1.0, 0.4178], ["C", 0.6667, 0.3333, 0.4178], ["C", 0.8333, 0.6667, 0.4178], ["C", 0.8333, 0.1667, 0.4178], ["Si", 1.0, 0.5, 0.3766], ["Si", 0.1667, 0.8333, 0.3766], ["Si", 0.0, 0.0, 0.3766], ["Si", 0.1667, 0.3333, 0.3766], ["Si", 0.3333, 0.6667, 0.3766], ["Si", 0.3333, 0.1667, 0.3766], ["Si", 0.5, 0.5, 0.3766], ["Si", 0.6667, 0.8333, 0.3766], ["Si", 0.5, 1.0, 0.3766], ["Si", 0.6667, 0.3333, 0.3766], ["Si", 0.8333, 0.6667, 0.3766], ["Si", 0.8333, 0.1667, 0.3766], ["C", 0.1667, 0.6667, 0.3629], ["C", 0.3333, 0.0, 0.3629], ["C", 0.1667, 0.1667, 0.3629], ["C", 0.3333, 0.5, 0.3629], ["C", 0.5, 0.8333, 0.3629], ["C", 0.5, 0.3333, 0.3629], ["C", 0.6667, 0.6667, 0.3629], ["C", 0.8333, 0.0, 0.3629], ["C", 0.6667, 0.1667, 0.3629], ["C", 0.8333, 0.5, 0.3629], ["C", 0.0, 0.8333, 0.3629], ["C", 0.0, 0.3333, 0.3629], ["H", 0.1667, 0.6667, 0.3397], ["H", 0.3333, 0.0, 0.3397], ["H", 0.1667, 0.1667, 0.3397], ["H", 0.3333, 0.5, 0.3397], ["H", 0.5, 0.8333, 0.3397], ["H", 0.5, 0.3333, 0.3397], ["H", 0.6667, 0.6667, 0.3397], ["H", 0.8333, 0.0, 0.3397], ["H", 0.6667, 0.1667, 0.3397], ["H", 0.8333, 0.5, 0.3397], ["H", 0.0, 0.8333, 0.3397], ["H", 0.0, 0.3333, 0.3397], ["Si", 0.9989, 0.499, 0.0022], ["Si", 0.1737, 0.8353, 0.0014], ["Si", 0.9999, 0.0014, 0.9955], ["Si", 0.1712, 0.3368, 0.9986], ["Si", 0.335, 0.6662, 0.0014], ["Si", 0.3316, 0.1605, 0.997], ["Si", 0.5035, 0.4984, 0.0011], ["Si", 0.6677, 0.8334, 0.0012], ["Si", 0.5012, 0.9998, 0.0006], ["Si", 0.6675, 0.3322, 0.9996], ["Si", 0.8416, 0.668, 0.998], ["Si", 0.8353, 0.1676, 0.0002], ["C", 0.1687, 0.6662, 0.0149], ["C", 0.3369, 0.0015, 0.0143], ["C", 0.167, 0.166, 0.0117], ["C", 0.3374, 0.5005, 0.0142], ["C", 0.5008, 0.8331, 0.0148], ["C", 0.4981, 0.3291, 0.013], ["C", 0.6716, 0.6673, 0.0133], ["C", 0.835, 0.0001, 0.0133], ["C", 0.6687, 0.1668, 0.0138], ["C", 0.8326, 0.4995, 0.0146], ["C", 0.004, 0.8369, 0.0122], ["C", 0.0013, 0.3323, 0.0141], ["Si", 0.1671, 0.6667, 0.0552], ["Si", 0.3339, 0.0008, 0.0547], ["Si", 0.1665, 0.1661, 0.0532], ["Si", 0.3338, 0.4995, 0.0548], ["Si", 0.5, 0.8333, 0.0551], ["Si", 0.4989, 0.332, 0.0541], ["Si", 0.6681, 0.6668, 0.0544], ["Si", 0.8344, 0.0002, 0.0542], ["Si", 0.6673, 0.167, 0.0546], ["Si", 0.8328, 0.5001, 0.0547], ["Si", 0.0003, 0.8346, 0.0536], ["Si", 0.0, 0.3326, 0.0546], ["C", 0.1667, 0.5, 0.0683], ["C", 0.3333, 0.8333, 0.0683], ["C", 0.1667, 1.0, 0.0683], ["C", 0.3333, 0.3333, 0.0683], ["C", 0.5, 0.6667, 0.0683], ["C", 0.5, 0.1667, 0.0683], ["C", 0.6667, 0.5, 0.0683], ["C", 0.8333, 0.8333, 0.0683], ["C", 0.6667, 1.0, 0.0683], ["C", 0.8333, 0.3333, 0.0683], ["C", 0.0, 0.6667, 0.0683], ["C", 0.0, 0.1667, 0.0683], ["Si", 0.1667, 0.5, 0.1094], ["Si", 0.3333, 0.8333, 0.1094], ["Si", 0.1667, 1.0, 0.1094], ["Si", 0.3333, 0.3333, 0.1094], ["Si", 0.5, 0.6667, 0.1094], ["Si", 0.5, 0.1667, 0.1094], ["Si", 0.6667, 0.5, 0.1094], ["Si", 0.8333, 0.8333, 0.1094], ["Si", 0.6667, 1.0, 0.1094], ["Si", 0.8333, 0.3333, 0.1094], ["Si", 0.0, 0.6667, 0.1094], ["Si", 0.0, 0.1667, 0.1094], ["C", 0.1667, 0.6667, 0.1231], ["C", 0.3333, 0.0, 0.1231], ["C", 0.1667, 0.1667, 0.1231], ["C", 0.3333, 0.5, 0.1231], ["C", 0.5, 0.8333, 0.1231], ["C", 0.5, 0.3333, 0.1231], ["C", 0.6667, 0.6667, 0.1231], ["C", 0.8333, 0.0, 0.1231], ["C", 0.6667, 0.1667, 0.1231], ["C", 0.8333, 0.5, 0.1231], ["C", 0.0, 0.8333, 0.1231], ["C", 0.0, 0.3333, 0.1231], ["Si", 0.1667, 0.6667, 0.1642], ["Si", 0.3333, 0.0, 0.1642], ["Si", 0.1667, 0.1667, 0.1642], ["Si", 0.3333, 0.5, 0.1642], ["Si", 0.5, 0.8333, 0.1642], ["Si", 0.5, 0.3333, 0.1642], ["Si", 0.6667, 0.6667, 0.1642], ["Si", 0.8333, 0.0, 0.1642], ["Si", 0.6667, 0.1667, 0.1642], ["Si", 0.8333, 0.5, 0.1642], ["Si", 0.0, 0.8333, 0.1642], ["Si", 0.0, 0.3333, 0.1642], ["C", 1.0, 0.5, 0.1777], ["C", 0.1667, 0.8333, 0.1777], ["C", 0.0, 0.0, 0.1777], ["C", 0.1667, 0.3333, 0.1777], ["C", 0.3333, 0.6667, 0.1777], ["C", 0.3333, 0.1667, 0.1777], ["C", 0.5, 0.5, 0.1777], ["C", 0.6667, 0.8333, 0.1777], ["C", 0.5, 1.0, 0.1777], ["C", 0.6667, 0.3333, 0.1777], ["C", 0.8333, 0.6667, 0.1777], ["C", 0.8333, 0.1667, 0.1777], ["Si", 1.0, 0.5, 0.2189], ["Si", 0.1667, 0.8333, 0.2189], ["Si", 0.0, 0.0, 0.2189], ["Si", 0.1667, 0.3333, 0.2189], ["Si", 0.3333, 0.6667, 0.2189], ["Si", 0.3333, 0.1667, 0.2189], ["Si", 0.5, 0.5, 0.2189], ["Si", 0.6667, 0.8333, 0.2189], ["Si", 0.5, 1.0, 0.2189], ["Si", 0.6667, 0.3333, 0.2189], ["Si", 0.8333, 0.6667, 0.2189], ["Si", 0.8333, 0.1667, 0.2189], ["C", 0.1667, 0.6667, 0.2326], ["C", 0.3333, 0.0, 0.2326], ["C", 0.1667, 0.1667, 0.2326], ["C", 0.3333, 0.5, 0.2326], ["C", 0.5, 0.8333, 0.2326], ["C", 0.5, 0.3333, 0.2326], ["C", 0.6667, 0.6667, 0.2326], ["C", 0.8333, 0.0, 0.2326], ["C", 0.6667, 0.1667, 0.2326], ["C", 0.8333, 0.5, 0.2326], ["C", 0.0, 0.8333, 0.2326], ["C", 0.0, 0.3333, 0.2326], ["H", 0.1667, 0.6667, 0.2558], ["H", 0.3333, 0.0, 0.2558], ["H", 0.1667, 0.1667, 0.2558], ["H", 0.3333, 0.5, 0.2558], ["H", 0.5, 0.8333, 0.2558], ["H", 0.5, 0.3333, 0.2558], ["H", 0.6667, 0.6667, 0.2558], ["H", 0.8333, 0.0, 0.2558], ["H", 0.6667, 0.1667, 0.2558], ["H", 0.8333, 0.5, 0.2558], ["H", 0.0, 0.8333, 0.2558], ["H", 0.0, 0.3333, 0.2558], ["Ga", 0.1548, 0.6753, 0.8372], ["O", 0.818, 0.0985, 0.7221], ["O", 0.6167, 0.4993, 0.8135], ["Ga", 0.8702, 0.3052, 0.8292], ["O", 0.4908, 0.6792, 0.6793], ["O", 0.1389, 0.0997, 0.8085], ["N", 0.8598, 0.7063, 0.7708], ["O", 0.4692, 0.0016, 0.63], ["O", 0.2502, 0.5411, 0.771], ["Ga", 0.0745, 0.7996, 0.7746], ["O", 0.405, 0.7916, 0.8887], ["O", 0.0308, 0.4885, 0.852], ["Ga", 0.6206, 0.6727, 0.6527], ["Ga", 0.0248, 0.1915, 0.942], ["Ga", 0.649, 0.9482, 0.8077], ["Ga", 0.2967, 0.0824, 0.8066], ["O", 0.7843, 0.7635, 0.9044], ["N", 0.4677, 0.4022, 0.691], ["O", 0.2683, 0.734, 0.734], ["B", 0.4802, 0.9273, 0.9011], ["Ga", 0.3788, 0.9111, 0.7511], ["Ga", 0.4396, 0.8031, 0.6613], ["Ga", 0.0019, 0.7021, 0.6446], ["O", 0.8476, 0.7265, 0.8352], ["O", 0.6793, 0.5077, 0.9078], ["O", 0.1492, 0.8031, 0.8664], ["Ga", 0.0805, 0.155, 0.6585], ["O", 0.1313, 0.6252, 0.92], ["O", 0.1659, 0.8408, 0.6281], ["O", 0.3755, 0.0363, 0.836], ["N", 0.0542, 0.6516, 0.8009], ["N", 0.3363, 0.7093, 0.825], ["N", 0.9944, 0.5163, 0.6345], ["Ga", 0.29, 0.9846, 0.9369], ["O", 0.4597, 0.1185, 0.6734], ["O", 0.1485, 0.3357, 0.6345], ["N", 0.906, 0.0308, 0.6812], ["Ga", 0.685, 0.495, 0.947], ["O", 0.7873, 0.9773, 0.7781], ["Ga", 0.544, 0.5886, 0.7092], ["O", 0.0255, 0.7238, 0.7351], ["N", 0.9877, 0.0124, 0.9586], ["O", 0.0218, 0.014, 0.631], ["O", 0.5056, 0.9985, 0.9654], ["O", 0.2084, 0.1127, 0.878], ["O", 0.5886, 0.6907, 0.742], ["O", 0.577, 0.9757, 0.6804], ["Ga", 0.1569, 0.739, 0.7028], ["N", 0.0943, 0.8591, 0.916], ["Ga", 0.8493, 0.6032, 0.8079], ["B", 0.4575, 0.0054, 0.6923], ["O", 0.3278, 0.8658, 0.6826], ["B", 0.7922, 0.6371, 0.8994], ["N", 0.3262, 0.6685, 0.633], ["Ga", 0.4876, 0.6508, 0.9471], ["N", 0.1716, 0.352, 0.9622], ["O", 0.0253, 0.3335, 0.917], ["O", 0.8025, 0.4098, 0.8077], ["Ga", 0.4801, 0.3332, 0.6556], ["O", 0.8293, 0.1601, 0.964], ["O", 0.728, 0.6732, 0.684], ["O", 0.6501, 0.8327, 0.9654], ["Ga", 0.8965, 0.8386, 0.6902], ["Ga", 0.3046, 0.01, 0.8724], ["O", 0.5201, 0.5096, 0.965], ["O", 0.1143, 0.26, 0.8605], ["Ga", 0.4682, 0.7736, 0.8534], ["O", 0.1906, 0.833, 0.9663], ["O", 0.0013, 0.5068, 0.9673], ["Ga", 0.8248, 0.3572, 0.6498], ["Ga", 0.642, 0.2569, 0.791], ["Ga", 0.8318, 0.3693, 0.7259], ["B", 0.8807, 0.6399, 0.7438], ["Ga", 0.5924, 0.74, 0.9026], ["O", 0.8998, 0.9207, 0.727], ["N", 0.3635, 0.1694, 0.632], ["O", 0.4707, 0.2632, 0.7949], ["O", 0.0269, 0.7778, 0.6811], ["O", 0.7002, 0.1446, 0.8113], ["N", 0.8524, 0.6619, 0.9611], ["Ga", 0.7891, 0.0479, 0.8797], ["Ga", 0.0307, 0.6856, 0.9434], ["O", 0.5316, 0.9462, 0.774], ["O", 0.787, 0.514, 0.731], ["O", 0.6633, 0.348, 0.6325], ["O", 0.3379, 0.6587, 0.9658], ["O", 0.5947, 0.7381, 0.8027], ["Ga", 0.2099, 0.5328, 0.7305], ["Ga", 0.7676, 0.0957, 0.6761], ["O", 0.1368, 0.5561, 0.6902], ["O", 0.1975, 0.2386, 0.6888], ["O", 0.7107, 0.2392, 0.7543], ["O", 0.8068, 0.2912, 0.6871], ["B", 0.0575, 0.7697, 0.8899], ["N", 0.4167, 0.0167, 0.9054], ["Ga", 0.3835, 0.5974, 0.8005], ["O", 0.3262, 0.1363, 0.9622], ["B", 0.885, 0.0248, 0.713], ["O", 0.6625, 0.333, 0.9647], ["O", 0.5152, 0.5019, 0.6306], ["O", 0.0105, 0.4354, 0.7436], ["B", 0.3209, 0.3562, 0.6987], ["O", 0.0252, 0.3263, 0.8059], ["O", 0.9177, 0.6503, 0.8887], ["Ga", 0.7055, 0.0625, 0.7545], ["Ga", 0.9589, 0.9199, 0.9223], ["Ga", 0.7378, 0.7885, 0.7663], ["O", 0.6672, 0.928, 0.848], ["Ga", 0.1683, 0.5219, 0.652], ["B", 0.4785, 0.3941, 0.8067], ["O", 0.4717, 0.0374, 0.7217], ["N", 0.9666, 0.066, 0.8959], ["O", 0.2568, 0.9573, 0.7732], ["O", 0.8305, 0.6791, 0.6295], ["B", 0.099, 0.1404, 0.8778], ["Ga", 0.6597, 0.6681, 0.8347], ["Ga", 0.0656, 0.4915, 0.7832], ["Ga", 0.1663, 0.2752, 0.8188], ["B", 0.4219, 0.0854, 0.6449], ["O", 0.5457, 0.6549, 0.8658], ["Ga", 0.1378, 0.4918, 0.943], ["Ga", 0.6639, 0.0075, 0.9475], ["N", 0.6343, 0.9572, 0.9084], ["Ga", 0.0281, 0.3645, 0.879], ["O", 0.8197, 0.184, 0.6345], ["O", 0.3154, 0.4503, 0.7191], ["O", 0.6574, 0.8325, 0.6311], ["O", 0.8383, 0.2294, 0.8663], ["N", 0.3595, 0.4151, 0.8111]]}, "structure_after_r2scan": {"lattice_angstrom": [[9.228, 5.328, 0.0], [-9.228, 5.328, 0.0], [0.0, 0.0, 46.019]], "sites_fractional": [["Si", 0.9999, 0.5047, 0.5951], ["Si", 0.1676, 0.8359, 0.5932], ["Si", 0.0047, 0.0029, 0.5958], ["Si", 0.1649, 0.3337, 0.597], ["Si", 0.3324, 0.6682, 0.5962], ["Si", 0.3375, 0.1663, 0.5962], ["Si", 0.5013, 0.5012, 0.5946], ["Si", 0.6655, 0.8356, 0.5954], ["Si", 0.4933, 1.0, 0.5946], ["Si", 0.6648, 0.3369, 0.5955], ["Si", 0.8319, 0.6715, 0.5936], ["Si", 0.8301, 0.167, 0.5972], ["C", 0.166, 0.6667, 0.581], ["C", 0.332, 0.0018, 0.5802], ["C", 0.1704, 0.1709, 0.5829], ["C", 0.332, 0.4994, 0.5827], ["C", 0.4993, 0.836, 0.5821], ["C", 0.5001, 0.335, 0.5815], ["C", 0.665, 0.6693, 0.5811], ["C", 0.8345, 0.0033, 0.5832], ["C", 0.665, 0.1684, 0.5829], ["C", 0.8321, 0.5021, 0.5819], ["C", 0.9992, 0.8358, 0.5807], ["C", 0.9979, 0.3342, 0.5833], ["Si", 0.1664, 0.6662, 0.5405], ["Si", 0.3329, 0.0005, 0.5401], ["Si", 0.168, 0.1679, 0.5414], ["Si", 0.3326, 0.4992, 0.5413], ["Si", 0.4995, 0.8336, 0.541], ["Si", 0.4998, 0.3332, 0.5407], ["Si", 0.6663, 0.6672, 0.5404], ["Si", 0.8335, 0.0009, 0.5414], ["Si", 0.6665, 0.1669, 0.5412], ["Si", 0.8332, 0.5002, 0.5407], ["Si", 0.9998, 0.834, 0.5403], ["Si", 0.9997, 0.3333, 0.5414], ["C", 0.1667, 0.5, 0.5272], ["C", 0.3333, 0.8333, 0.5272], ["C", 0.1667, 1.0, 0.5272], ["C", 0.3333, 0.3333, 0.5272], ["C", 0.5, 0.6667, 0.5272], ["C", 0.5, 0.1667, 0.5272], ["C", 0.6667, 0.5, 0.5272], ["C", 0.8333, 0.8333, 0.5272], ["C", 0.6667, 1.0, 0.5272], ["C", 0.8333, 0.3333, 0.5272], ["C", 0.0, 0.6667, 0.5272], ["C", 0.0, 0.1667, 0.5272], ["Si", 0.1667, 0.5, 0.4861], ["Si", 0.3333, 0.8333, 0.4861], ["Si", 0.1667, 1.0, 0.4861], ["Si", 0.3333, 0.3333, 0.4861], ["Si", 0.5, 0.6667, 0.4861], ["Si", 0.5, 0.1667, 0.4861], ["Si", 0.6667, 0.5, 0.4861], ["Si", 0.8333, 0.8333, 0.4861], ["Si", 0.6667, 1.0, 0.4861], ["Si", 0.8333, 0.3333, 0.4861], ["Si", 0.0, 0.6667, 0.4861], ["Si", 0.0, 0.1667, 0.4861], ["C", 0.1667, 0.6667, 0.4724], ["C", 0.3333, 0.0, 0.4724], ["C", 0.1667, 0.1667, 0.4724], ["C", 0.3333, 0.5, 0.4724], ["C", 0.5, 0.8333, 0.4724], ["C", 0.5, 0.3333, 0.4724], ["C", 0.6667, 0.6667, 0.4724], ["C", 0.8333, 0.0, 0.4724], ["C", 0.6667, 0.1667, 0.4724], ["C", 0.8333, 0.5, 0.4724], ["C", 0.0, 0.8333, 0.4724], ["C", 0.0, 0.3333, 0.4724], ["Si", 0.1667, 0.6667, 0.4313], ["Si", 0.3333, 0.0, 0.4313], ["Si", 0.1667, 0.1667, 0.4313], ["Si", 0.3333, 0.5, 0.4313], ["Si", 0.5, 0.8333, 0.4313], ["Si", 0.5, 0.3333, 0.4313], ["Si", 0.6667, 0.6667, 0.4313], ["Si", 0.8333, 0.0, 0.4313], ["Si", 0.6667, 0.1667, 0.4313], ["Si", 0.8333, 0.5, 0.4313], ["Si", 0.0, 0.8333, 0.4313], ["Si", 0.0, 0.3333, 0.4313], ["C", 1.0, 0.5, 0.4178], ["C", 0.1667, 0.8333, 0.4178], ["C", 0.0, 0.0, 0.4178], ["C", 0.1667, 0.3333, 0.4178], ["C", 0.3333, 0.6667, 0.4178], ["C", 0.3333, 0.1667, 0.4178], ["C", 0.5, 0.5, 0.4178], ["C", 0.6667, 0.8333, 0.4178], ["C", 0.5, 1.0, 0.4178], ["C", 0.6667, 0.3333, 0.4178], ["C", 0.8333, 0.6667, 0.4178], ["C", 0.8333, 0.1667, 0.4178], ["Si", 1.0, 0.5, 0.3766], ["Si", 0.1667, 0.8333, 0.3766], ["Si", 0.0, 0.0, 0.3766], ["Si", 0.1667, 0.3333, 0.3766], ["Si", 0.3333, 0.6667, 0.3766], ["Si", 0.3333, 0.1667, 0.3766], ["Si", 0.5, 0.5, 0.3766], ["Si", 0.6667, 0.8333, 0.3766], ["Si", 0.5, 1.0, 0.3766], ["Si", 0.6667, 0.3333, 0.3766], ["Si", 0.8333, 0.6667, 0.3766], ["Si", 0.8333, 0.1667, 0.3766], ["C", 0.1667, 0.6667, 0.3629], ["C", 0.3333, 0.0, 0.3629], ["C", 0.1667, 0.1667, 0.3629], ["C", 0.3333, 0.5, 0.3629], ["C", 0.5, 0.8333, 0.3629], ["C", 0.5, 0.3333, 0.3629], ["C", 0.6667, 0.6667, 0.3629], ["C", 0.8333, 0.0, 0.3629], ["C", 0.6667, 0.1667, 0.3629], ["C", 0.8333, 0.5, 0.3629], ["C", 0.0, 0.8333, 0.3629], ["C", 0.0, 0.3333, 0.3629], ["H", 0.1667, 0.6667, 0.3397], ["H", 0.3333, 0.0, 0.3397], ["H", 0.1667, 0.1667, 0.3397], ["H", 0.3333, 0.5, 0.3397], ["H", 0.5, 0.8333, 0.3397], ["H", 0.5, 0.3333, 0.3397], ["H", 0.6667, 0.6667, 0.3397], ["H", 0.8333, 0.0, 0.3397], ["H", 0.6667, 0.1667, 0.3397], ["H", 0.8333, 0.5, 0.3397], ["H", 0.0, 0.8333, 0.3397], ["H", 0.0, 0.3333, 0.3397], ["Si", 0.9986, 0.4977, 0.0019], ["Si", 0.1722, 0.8329, 0.0015], ["Si", 0.9987, 0.9985, 0.996], ["Si", 0.17, 0.3345, 0.999], ["Si", 0.3333, 0.6637, 0.0013], ["Si", 0.3305, 0.1586, 0.9971], ["Si", 0.5022, 0.4965, 0.0011], ["Si", 0.6655, 0.8313, 0.0012], ["Si", 0.4991, 0.9975, 0.0005], ["Si", 0.6658, 0.3295, 0.9996], ["Si", 0.8399, 0.6663, 0.9983], ["Si", 0.8333, 0.165, 0.9999], ["C", 0.1672, 0.6639, 0.0147], ["C", 0.3353, 0.9992, 0.0142], ["C", 0.1658, 0.1638, 0.0118], ["C", 0.336, 0.4984, 0.0141], ["C", 0.499, 0.8311, 0.0145], ["C", 0.4968, 0.3274, 0.0129], ["C", 0.67, 0.6655, 0.0132], ["C", 0.8336, 0.9981, 0.0131], ["C", 0.667, 0.1643, 0.0135], ["C", 0.8314, 0.4965, 0.0143], ["C", 0.0028, 0.8344, 0.0123], ["C", 0.999, 0.3303, 0.0138], ["Si", 0.1671, 0.6665, 0.0552], ["Si", 0.3339, 0.0005, 0.0548], ["Si", 0.1665, 0.1659, 0.0535], ["Si", 0.3338, 0.4994, 0.0548], ["Si", 0.4996, 0.8331, 0.055], ["Si", 0.4987, 0.3316, 0.0542], ["Si", 0.668, 0.6667, 0.0545], ["Si", 0.8341, 0.9999, 0.0543], ["Si", 0.6671, 0.1666, 0.0545], ["Si", 0.8327, 0.4998, 0.0548], ["Si", 0.0002, 0.8342, 0.0539], ["Si", 0.9997, 0.3323, 0.0547], ["C", 0.1667, 0.5, 0.0683], ["C", 0.3333, 0.8333, 0.0683], ["C", 0.1667, 1.0, 0.0683], ["C", 0.3333, 0.3333, 0.0683], ["C", 0.5, 0.6667, 0.0683], ["C", 0.5, 0.1667, 0.0683], ["C", 0.6667, 0.5, 0.0683], ["C", 0.8333, 0.8333, 0.0683], ["C", 0.6667, 1.0, 0.0683], ["C", 0.8333, 0.3333, 0.0683], ["C", 0.0, 0.6667, 0.0683], ["C", 0.0, 0.1667, 0.0683], ["Si", 0.1667, 0.5, 0.1094], ["Si", 0.3333, 0.8333, 0.1094], ["Si", 0.1667, 1.0, 0.1094], ["Si", 0.3333, 0.3333, 0.1094], ["Si", 0.5, 0.6667, 0.1094], ["Si", 0.5, 0.1667, 0.1094], ["Si", 0.6667, 0.5, 0.1094], ["Si", 0.8333, 0.8333, 0.1094], ["Si", 0.6667, 1.0, 0.1094], ["Si", 0.8333, 0.3333, 0.1094], ["Si", 0.0, 0.6667, 0.1094], ["Si", 0.0, 0.1667, 0.1094], ["C", 0.1667, 0.6667, 0.1231], ["C", 0.3333, 0.0, 0.1231], ["C", 0.1667, 0.1667, 0.1231], ["C", 0.3333, 0.5, 0.1231], ["C", 0.5, 0.8333, 0.1231], ["C", 0.5, 0.3333, 0.1231], ["C", 0.6667, 0.6667, 0.1231], ["C", 0.8333, 0.0, 0.1231], ["C", 0.6667, 0.1667, 0.1231], ["C", 0.8333, 0.5, 0.1231], ["C", 0.0, 0.8333, 0.1231], ["C", 0.0, 0.3333, 0.1231], ["Si", 0.1667, 0.6667, 0.1642], ["Si", 0.3333, 0.0, 0.1642], ["Si", 0.1667, 0.1667, 0.1642], ["Si", 0.3333, 0.5, 0.1642], ["Si", 0.5, 0.8333, 0.1642], ["Si", 0.5, 0.3333, 0.1642], ["Si", 0.6667, 0.6667, 0.1642], ["Si", 0.8333, 0.0, 0.1642], ["Si", 0.6667, 0.1667, 0.1642], ["Si", 0.8333, 0.5, 0.1642], ["Si", 0.0, 0.8333, 0.1642], ["Si", 0.0, 0.3333, 0.1642], ["C", 1.0, 0.5, 0.1777], ["C", 0.1667, 0.8333, 0.1777], ["C", 0.0, 0.0, 0.1777], ["C", 0.1667, 0.3333, 0.1777], ["C", 0.3333, 0.6667, 0.1777], ["C", 0.3333, 0.1667, 0.1777], ["C", 0.5, 0.5, 0.1777], ["C", 0.6667, 0.8333, 0.1777], ["C", 0.5, 1.0, 0.1777], ["C", 0.6667, 0.3333, 0.1777], ["C", 0.8333, 0.6667, 0.1777], ["C", 0.8333, 0.1667, 0.1777], ["Si", 1.0, 0.5, 0.2189], ["Si", 0.1667, 0.8333, 0.2189], ["Si", 0.0, 0.0, 0.2189], ["Si", 0.1667, 0.3333, 0.2189], ["Si", 0.3333, 0.6667, 0.2189], ["Si", 0.3333, 0.1667, 0.2189], ["Si", 0.5, 0.5, 0.2189], ["Si", 0.6667, 0.8333, 0.2189], ["Si", 0.5, 1.0, 0.2189], ["Si", 0.6667, 0.3333, 0.2189], ["Si", 0.8333, 0.6667, 0.2189], ["Si", 0.8333, 0.1667, 0.2189], ["C", 0.1667, 0.6667, 0.2326], ["C", 0.3333, 0.0, 0.2326], ["C", 0.1667, 0.1667, 0.2326], ["C", 0.3333, 0.5, 0.2326], ["C", 0.5, 0.8333, 0.2326], ["C", 0.5, 0.3333, 0.2326], ["C", 0.6667, 0.6667, 0.2326], ["C", 0.8333, 0.0, 0.2326], ["C", 0.6667, 0.1667, 0.2326], ["C", 0.8333, 0.5, 0.2326], ["C", 0.0, 0.8333, 0.2326], ["C", 0.0, 0.3333, 0.2326], ["H", 0.1667, 0.6667, 0.2558], ["H", 0.3333, 0.0, 0.2558], ["H", 0.1667, 0.1667, 0.2558], ["H", 0.3333, 0.5, 0.2558], ["H", 0.5, 0.8333, 0.2558], ["H", 0.5, 0.3333, 0.2558], ["H", 0.6667, 0.6667, 0.2558], ["H", 0.8333, 0.0, 0.2558], ["H", 0.6667, 0.1667, 0.2558], ["H", 0.8333, 0.5, 0.2558], ["H", 0.0, 0.8333, 0.2558], ["H", 0.0, 0.3333, 0.2558], ["Ga", 0.1443, 0.6601, 0.8375], ["O", 0.8143, 0.0859, 0.7204], ["O", 0.6137, 0.4863, 0.8134], ["Ga", 0.866, 0.2943, 0.8289], ["O", 0.5096, 0.6701, 0.677], ["O", 0.1342, 0.0849, 0.8075], ["N", 0.8599, 0.6937, 0.7692], ["O", 0.4711, 0.9974, 0.6301], ["O", 0.2508, 0.5261, 0.7709], ["Ga", 0.0724, 0.7847, 0.7733], ["O", 0.4018, 0.7935, 0.8854], ["O", 0.0176, 0.4748, 0.852], ["Ga", 0.6497, 0.6733, 0.6514], ["Ga", 0.0154, 0.1857, 0.9421], ["Ga", 0.6546, 0.9403, 0.8057], ["Ga", 0.2928, 0.0681, 0.8055], ["O", 0.7824, 0.7572, 0.9041], ["N", 0.4804, 0.3952, 0.691], ["O", 0.2638, 0.716, 0.7347], ["B", 0.4787, 0.9215, 0.8997], ["Ga", 0.3712, 0.8898, 0.7521], ["Ga", 0.4564, 0.7904, 0.6595], ["Ga", 0.0049, 0.6968, 0.6446], ["O", 0.8462, 0.7131, 0.834], ["O", 0.6703, 0.5009, 0.908], ["O", 0.1395, 0.7887, 0.8662], ["Ga", 0.0939, 0.1509, 0.6579], ["O", 0.1327, 0.6229, 0.9197], ["O", 0.1665, 0.8369, 0.628], ["O", 0.3617, 0.0099, 0.8349], ["N", 0.0541, 0.6402, 0.7999], ["N", 0.3208, 0.6753, 0.827], ["N", 0.9961, 0.5127, 0.6343], ["Ga", 0.2918, 0.9809, 0.9377], ["O", 0.4539, 0.0951, 0.6755], ["O", 0.151, 0.3309, 0.6341], ["N", 0.9213, 0.0277, 0.6816], ["Ga", 0.6776, 0.4882, 0.9472], ["O", 0.775, 0.9661, 0.7737], ["Ga", 0.5563, 0.5836, 0.7078], ["O", 0.025, 0.7105, 0.7335], ["N", 0.9858, 0.0069, 0.9585], ["O", 0.0223, 0.0094, 0.6306], ["O", 0.5005, 0.9947, 0.9649], ["O", 0.2007, 0.0987, 0.8765], ["O", 0.5993, 0.6933, 0.7395], ["O", 0.5901, 0.9677, 0.6775], ["Ga", 0.1633, 0.725, 0.7022], ["N", 0.0922, 0.8513, 0.9157], ["Ga", 0.8455, 0.5898, 0.8066], ["B", 0.4704, 0.9838, 0.6915], ["O", 0.3424, 0.8436, 0.6834], ["B", 0.7866, 0.6284, 0.8999], ["N", 0.3271, 0.6623, 0.6325], ["Ga", 0.4866, 0.6494, 0.9472], ["N", 0.1654, 0.3459, 0.9624], ["O", 0.029, 0.3325, 0.9165], ["O", 0.8029, 0.3981, 0.8053], ["Ga", 0.4881, 0.3334, 0.6546], ["O", 0.8264, 0.1547, 0.9634], ["O", 0.7481, 0.6721, 0.6843], ["O", 0.6477, 0.8301, 0.9652], ["Ga", 0.915, 0.8391, 0.6907], ["Ga", 0.2932, 0.993, 0.8715], ["O", 0.5171, 0.5062, 0.9648], ["O", 0.109, 0.2483, 0.8599], ["Ga", 0.4718, 0.7666, 0.8518], ["O", 0.1876, 0.829, 0.9662], ["O", 0.0004, 0.5043, 0.9667], ["Ga", 0.8283, 0.3511, 0.6496], ["Ga", 0.6419, 0.2396, 0.7898], ["Ga", 0.8341, 0.3541, 0.7259], ["B", 0.8812, 0.6251, 0.7425], ["Ga", 0.5885, 0.7266, 0.9024], ["O", 0.909, 0.9183, 0.7276], ["N", 0.3668, 0.1636, 0.6333], ["O", 0.4702, 0.2474, 0.795], ["O", 0.0445, 0.7794, 0.6805], ["O", 0.6989, 0.1331, 0.8121], ["N", 0.8491, 0.6553, 0.961], ["Ga", 0.7835, 0.0349, 0.8791], ["Ga", 0.0303, 0.6817, 0.9436], ["O", 0.5209, 0.9375, 0.7763], ["O", 0.7878, 0.4979, 0.7305], ["O", 0.6676, 0.3446, 0.6324], ["O", 0.3338, 0.653, 0.9654], ["O", 0.5846, 0.727, 0.8038], ["Ga", 0.2111, 0.5162, 0.7305], ["Ga", 0.7814, 0.0914, 0.6751], ["O", 0.1381, 0.5417, 0.69], ["O", 0.2106, 0.234, 0.6881], ["O", 0.7068, 0.2234, 0.7532], ["O", 0.8143, 0.2838, 0.6865], ["B", 0.0511, 0.7568, 0.8901], ["N", 0.4097, 0.007, 0.9048], ["Ga", 0.3824, 0.581, 0.8005], ["O", 0.3206, 0.1328, 0.9621], ["B", 0.8915, 0.0209, 0.7129], ["O", 0.6601, 0.3284, 0.9645], ["O", 0.5235, 0.5006, 0.6303], ["O", 0.0122, 0.4204, 0.7435], ["B", 0.3335, 0.351, 0.6983], ["O", 0.0239, 0.3144, 0.8062], ["O", 0.9114, 0.6372, 0.89], ["Ga", 0.6713, 0.0342, 0.7484], ["Ga", 0.9577, 0.9136, 0.922], ["Ga", 0.7606, 0.7955, 0.7604], ["O", 0.6693, 0.918, 0.8467], ["Ga", 0.1706, 0.516, 0.6515], ["B", 0.4778, 0.3778, 0.8065], ["O", 0.4976, 0.004, 0.7225], ["N", 0.9631, 0.0592, 0.8962], ["O", 0.2522, 0.947, 0.7712], ["O", 0.8323, 0.678, 0.6296], ["B", 0.0938, 0.1298, 0.8774], ["Ga", 0.6588, 0.6586, 0.8338], ["Ga", 0.0655, 0.4779, 0.7831], ["Ga", 0.1612, 0.2596, 0.8186], ["B", 0.4218, 0.0754, 0.6465], ["O", 0.5448, 0.6456, 0.8654], ["Ga", 0.1395, 0.4894, 0.9429], ["Ga", 0.658, 0.0011, 0.9473], ["N", 0.6286, 0.9483, 0.908], ["Ga", 0.0218, 0.3514, 0.8783], ["O", 0.8247, 0.1803, 0.634], ["O", 0.3264, 0.4467, 0.7181], ["O", 0.6596, 0.8282, 0.6309], ["O", 0.833, 0.2164, 0.8662], ["N", 0.3561, 0.3962, 0.8104]]}, "definitions": "The barrier for holes is the channel's valence edge less the insulator's, and that for electrons is the insulator's conduction edge less the channel's. By our own rule, the glass's valence edge passes over one filled level for every 20 anions, which in oxides usually puts it 0.2 to 0.7 eV under the highest, and with nitrogen can put it further. Its conduction edge passes over up to as many empty levels that are spread over fewer than ten atoms.", "run_times": ["r²SCAN and HSE06 on the channel's crystal (8 atoms): 8 s on 16 vCPUs (Intel Xeon).", "melt, quench and vibrations of the glass with PET-MAD, 6 runs (130 atoms): 2,756 to 4,116 s each on 4 vCPUs (AMD EPYC).", "r²SCAN relaxation of the glass in the DFT code, 6 runs (130 atoms): 317 to 562 s each on 16 vCPUs (Intel Xeon).", "levels of the glass in the DFT code, once with HSE06 and twice with dielectric-dependent PBE0, 6 runs (130 atoms): 560 to 943 s each on 16 vCPUs (Intel Xeon).", "melt and quench of the insulator on the channel with PET-MAD, 10 runs (297 atoms): 691 to 2,737 s each on 16 vCPUs (AMD EPYC, Intel Xeon).", "r²SCAN relaxation of the stack in the DFT code, 10 runs (393 atoms): 170 to 499 s each on 16 vCPUs (Intel Xeon)."]}